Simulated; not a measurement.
{"formula": "C14H11LiO4", "space_group": "P-1", "property": "point defect", "of": {"defect": "Cl on O's site", "site": ["O", "2i", 0.344, 0.2774, 0.0992]}, "method": {"name": "r²SCAN+rVV10 supercell at one k-point, searched from several starting structures in PBEsol, relaxed in VASP, given its energies by single points in our DFT code, corrected for its size, and set against HSE06's band edges", "program": "VASP 6.6.1 for the supercells' structures, with our DFT code for their energies, our DFT code for the band edges and the permittivity, and pydefect 0.10.1 for the correction", "known_error": "Twenty donors' levels were 0.15 eV from measured ones on average, but the seven deeper than 0.1 eV were 0.4 off and the worst 1.4; formation energies were 0.5 eV off for Schottky and Frenkel pairs, nearly all in halides, and a like calculation of neutral oxygen vacancies was 0.8 eV off. All those tests but the oxygen vacancies' had VASP's energies for the supercells, and not our DFT code's. The cells weren't relaxed again in our DFT code, which would usually change the energies only slightly. A capture's relaxation and emission peak are more sensitive to that."}, "notes": ["Charges from +1 to −1 were calculated, in a supercell of 120 atoms whose images lie 9.4 Å apart. There, at one mean-value k-point, away from Γ, VASP relaxed twelve defect structures with PBEsol, and then, with r²SCAN+rVV10, the best at each charge that the defect held. A relaxation stops, often at its first step in the second functional, once it is predicted to gain under 4 meV more in the first or 8 meV in the second, and that gain is counted. One that runs out of steps may have up to 50 meV left. The size correction (after Kumagai and Oba) uses a static permittivity of 2.6 to 4.2 by axis. Of three sites it is on the one that is lowest at a charge of +1, by 0.18 and 0.23 eV in PBEsol. Its other charges were started only there, and on another site its levels may differ. Of the four sites that O has, only three were calculated.", "The remaining notes are on the crystal's structure and ground state.", "The gap in r²SCAN+rVV10 is typically 20 to 30% too narrow, by our tests."], "caution": "Some of these results are doubtful; see the notes after them.", "values": {"host_band_gap_eV": 4.44, "stable_charges": [1, 0, -1], "transition_levels": [{"charges": "+1/0", "above_valence_band_eV": 2.74, "below_conduction_band_eV": 1.7}, {"charges": "0/-1", "above_valence_band_eV": 4.32, "below_conduction_band_eV": 0.12}], "formation_energy_with_fermi_level_at_valence_band_top_eV": {"+1": -0.04, "0": 2.7, "-1": 7.01}, "formation_energy_with_fermi_level_in_mid_gap_eV": 2.18, "growth_for_these_energies": {"chemical_potentials_from_elements_at_0_K_eV": {"Cl": -2.12, "O": -2.56}, "in_equilibrium_with": ["the phases into which the crystal would decompose, in its place", "elemental C", "solid CH₄ from the Materials Project", "solid H₂O from the Materials Project", "solid Li₂CO₃ from the Materials Project", "solid LiCl·2H₂O (structure by analogy)"]}, "unpaired_electrons": {"+1": 0, "0": 1, "-1": 0}, "capture_of_a_carrier": {"charge_before": 0, "captures": "hole", "zero_phonon_line_eV": 2.74, "relaxation_energy_eV": 0.93, "mean_phonon_energy_meV": 90, "huang_rhys_factor": 10.3, "classical_barrier_to_nonradiative_capture_eV": 0.88, "emission_peak_if_radiative_eV": 1.81, "emission_width_at_300_K_eV": 0.7}}, "structure": {"cell": {"a": 5.359, "b": 8.265, "c": 13.14, "alpha": 95.68, "beta": 94.6, "gamma": 95.04}, "sites": [["Li", "2i", 0.2034, 0.0586, 0.0614], ["H", "2i", 0.0467, 0.1635, 0.6307], ["H", "2i", 0.0278, 0.444, 0.9216], ["H", "2i", 0.079, 0.2206, 0.2246], ["H", "2i", 0.1387, 0.3697, 0.3989], ["H", "2i", 0.1622, 0.7743, 0.2094], ["H", "2i", 0.185, 0.6673, 0.4798], ["H", "2i", 0.3712, -0.0054, 0.2929], ["H", "2i", 0.3631, 0.4583, 0.2624], ["H", "2i", 0.4161, 0.7665, 0.0404], ["H", "2i", 0.444, 0.3235, 0.6035], ["H", "2i", 0.4291, 0.1423, 0.4672], ["C", "2i", 0.0118, 0.2948, 0.7778], ["C", "2i", 0.0292, 0.7131, 0.6241], ["C", "2i", 0.0615, 0.7977, 0.7218], ["C", "2i", 0.1288, 0.2608, 0.6884], ["C", "2i", 0.1194, 0.4173, 0.8523], ["C", "2i", 0.2119, 0.7338, 0.5559], ["C", "2i", 0.278, 0.9035, 0.7519], ["C", "2i", 0.3164, 0.9948, 0.857], ["C", "2i", 0.3533, 0.3498, 0.6732], ["C", "2i", 0.3451, 0.5057, 0.8374], ["C", "2i", 0.4277, 0.8398, 0.5855], ["C", "2i", 0.4618, 0.4717, 0.7476], ["C", "2i", 0.461, 0.9234, 0.6832], ["C", "2i", 0.4616, 0.6394, 0.9138], ["O", "2i", 0.1379, 0.9928, 0.9135], ["O", "2i", 0.3388, 0.6643, 0.9958], ["O", "2i", 0.344, 0.2774, 0.0992], ["O", "2i", 0.4673, 0.931, 0.115]], "relaxed_in": "r²SCAN+rVV10", "starting_structure": "a measured one from the Crystallography Open Database"}, "ground_state": {"method": "r²SCAN+rVV10", "program": "our DFT code", "energy_above_hull_meV_per_atom": 153, "magnetic_order": "none"}, "notes_on_the_results": {"notes": ["Aligned by the mean electrostatic potential, HSE06's valence-band top lies 0.35 eV below r²SCAN+rVV10's, and its conduction-band bottom 0.40 eV above r²SCAN+rVV10's, whose gap is 3.68 eV with the supercell's settings. Unless it is said below, a deep level stays put while those edges move, so its depth changes by that edge's shift.", "The formation energies and levels are from single points in our DFT code with r²SCAN+rVV10, at the same k-point, on the structures that VASP relaxed: the perfect cell's and the defect's at charges of +1, 0 and −1. The elements' energies are our DFT code's too, as the chemical potentials are. The structures, the spins, the orbitals that decide which states count and the relaxation that follows a capture are VASP's. So are r²SCAN's own gap and band edges above, and the energy by which the perfect crystal traps a carrier, which therefore compares only roughly with the energies here.", "At a charge of +1, it has 1 C at 1.76 Å, where O had 1 C at 1.23 Å, and lies 0.7 Å off the site. At a charge of 0, with one unpaired electron and 42% of the atoms' spin on two C, it has 1 C at 1.73 Å, where O had 1 C at 1.23 Å, and lies 0.6 Å off the site. At a charge of −1, it has 1 C at 1.80 Å, where O had 1 C at 1.23 Å, and lies 0.6 Å off the site.", "By these energies the crystal can't form from H₂ and O₂ at 1000 K and 1 bar (−0.71 eV for H and −1.10 eV for O), so, of the growths that its competing phases allow, the one that needs the least of those gases is taken, whether or not it is the best. These energies put the crystal 153 meV per atom above its competing phases of other formulas, so it is taken as level with them, which narrows the chemical potentials' range or fixes them.", "At a charge of 0 the defect can capture a hole from the valence-band top, which frees 2.74 eV. The atoms then move, by 2.8 amu^½ Å in mass-weighted distance, and give 0.93 eV to phonons, so the emission peaks at 1.81 eV. Of that relaxation, 0.17 eV is the correction for the cell's size, mostly for the ions' polarisation beyond it. The motion and its forces are only those within the cell. By the forces that set off that motion, the phonons' mean energy is 90 meV, and so the Huang–Rhys factor is 10. That makes the band 0.68 eV wide at half its height in the cold, and 0.70 eV at 300 K. The two states' parabolas cross 0.88 eV up, which is the classical barrier to capture without light. Any error in HSE06's gap passes into these energies. Stiff modes rule the phonons' mean energy, so the Huang–Rhys factor is a lower bound. The hole is taken from its band's edge, though by this method it first traps itself in this crystal, by perhaps 0.23 eV, which would lower the zero-phonon line by as much. In our tests in GaN, this method's emission peaks were 0.15 to 0.9 eV too low.", "With the Fermi level less than 0.04 eV above the valence-band top its energy is below zero, so it would form until it had pushed the Fermi level back. No growth is in equilibrium with so unstable a crystal. Its own atoms' chemical potentials are on average 0.15 eV higher than those that are used, and one element's may be many times that, which would shift the formation energies, but not the levels. The supercell's shape and volume were held, and the strain around this Cl reaches its images, so the formation energies may be too high or too low.", "The level (0/−1) lies inside r²SCAN's own conduction band, and would leave the gap if it moved with that edge to HSE06's. By this method, the last electron at a charge of −1 is bound hardly more deeply, if at all, than one that traps itself in the perfect crystal, which gains 0.46 eV with its self-interaction avoided. So it may belong or pass to the host, and that charge may not be stable. Only the nearest neighbours are listed, so longer bonds may be left out. HSE06 often makes so wide a gap too narrow, by a few tenths of an eV or, in the widest, by over 2 eV, so levels may lie further from one edge or both than is given, and one just inside the true gap may be missed. The edges' error also passes into the formation energies of charged states, and of those with a shallow or localised carrier.", "The remaining notes are on the crystal's structure and ground state.", "Its volume ends 5% smaller than in the measured structure from which it began. The calculation leaves out thermal and zero-point expansion."]}, "run_times": {"this_property": ["Our DFT code, r²SCAN single point, 2 runs (60 atoms): 10 s (18 k-points) and 20 s (80 k-points) on 16 vCPUs (AMD EPYC).", "Our DFT code, r²SCAN single point with band energies, 3 runs (60 atoms, 18 k-points): from 10 s (bands at 15 k-points) to 23 s (bands at 88 k-points) on 16 vCPUs (AMD EPYC), summing to 52 s.", "Our DFT code, HSE06 single point with band energies (60 atoms, 12 k-points, bands at 2 k-points): 2.4 min on 16 vCPUs (AMD EPYC).", "Our DFT code, r²SCAN single point with band energies (60 atoms, 36 k-points, bands at 4 k-points): 9 s on 16 vCPUs (AMD EPYC).", "Our DFT code, r²SCAN DFPT Γ-point phonons, permittivity and Born charges with their ground state (60 atoms, 18 k-points, further k-points of its own for the field's response): 89 s on 16 vCPUs (AMD EPYC).", "pydefect, finite-size charge corrections, 13 runs: 2 to 3 s each on 4 vCPUs (AMD EPYC), summing to 34 s.", "Our DFT code, r²SCAN+rVV10 single point, 4 runs (120 atoms, 1 k-point): from 48 s (charged cell) to 2.0 min (spin-polarised) on 4 vCPUs (Intel Xeon), summing to 4.6 min.", "Our DFT code, r²SCAN+rVV10 single point with band energies (60 atoms, 36 k-points, bands at 4 k-points): 2.1 min on 4 vCPUs (Intel Xeon).", "Its runs, timed or not, include those on the perfect crystal, and any on an element, but not those behind its hull of competing phases."]}}